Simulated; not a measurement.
{"formula": "PbVO(PO4)", "space_group": "P-1", "property": "band gap", "method": {"name": "HSE06, without phonons or spin–orbit coupling, but for the values that name the coupling", "program": "dft", "known_error": "In our tests on seven magnetic oxides of Ti or V, HSE06's gap was 0.9 to 2.2 eV wider than the measured one."}, "notes": ["Excitations within a partly filled d shell can absorb light far below this gap.", "That is with the moments along c, and is only an estimate, since a magnet's band edges may be other states in the two methods.", "Coordinates of k are in the reciprocal axes of the conventional cell.", "The remaining notes are on the crystal's structure and ground state.", "r²SCAN+U can choose the wrong magnetic order, or give one to a crystal that really has none."], "values": {"band_gap_eV": 2.94, "gap_type": "indirect", "valence_top_at": "zone-boundary point k = (0, 0, 0.5)", "conduction_bottom_at": "Γ", "least_direct_gap_eV": 3.01, "least_direct_gap_at": "zone-boundary point k = (0, 0, 0.5)", "band_gap_with_spin_orbit_eV": 2.92, "sizes_of_the_largest_moments_within_atomic_spheres_μB": {"V": 1.53}}, "structure": {"cell": {"a": 5.333, "b": 6.626, "c": 6.904, "alpha": 114.02, "beta": 107.24, "gamma": 95.27}, "sites": [["Pb", "2i", 0.0966, 0.2901, 0.0452], ["V", "2i", 0.3415, 0.8653, 0.7423], ["P", "2i", 0.3185, 0.3078, 0.6042], ["O", "2i", 0.0663, 0.2557, 0.3935], ["O", "2i", 0.267, 0.161, 0.7188], ["O", "2i", 0.2852, 0.9996, 0.0413], ["O", "2i", 0.3811, 0.5625, 0.7749], ["O", "2i", 0.4363, 0.7383, 0.4669]], "relaxed_in": "r²SCAN+U (U = 1 eV on V)", "starting_structure": "a calculated one from the Open Quantum Materials Database"}, "ground_state": {"method": "r²SCAN+U", "program": "dft", "energy_above_hull_meV_per_atom": 4, "band_gap_eV": 1.51, "band_gap_with_spin_orbit_eV": 1.49, "magnetic_order": "antiferromagnetic"}, "notes_on_the_results": {"notes": ["The gap with spin–orbit coupling is HSE06's, less the 0.02 eV that the coupling takes from the gap in r²SCAN+U on this structure."]}, "run_times": {"this_property": ["HSE06 single point with band energies (16 atoms, 36 k-points, bands at 7 k-points, spin-polarised): 1.7 min on 16 vCPUs (Intel Xeon)."]}}